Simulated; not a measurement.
{"formula": "AgAlO2", "space_group": "Pna2_1", "property": "point defect", "of": {"defect": "Sr on Ag's site"}, "method": {"name": "HSE06 supercell at one k-point, with the atoms held where r²SCAN left them after a search in PBEsol, and corrected for its size", "program": "VASP 6.6.1, with our DFT code for the band gap and the permittivities, and pydefect 0.10.1 for the correction", "known_error": "Twenty donors' levels were 0.13 eV from measured ones on average, but the eight deeper than 0.1 eV were 0.3 off and the worst 1.2."}, "notes": ["Charges from +1 to −1 were calculated, in a supercell of 64 atoms whose images lie 10.3 Å apart. There, at one mean-value k-point, away from Γ, VASP relaxed eight defect structures with PBEsol, and then, with r²SCAN, the best at each charge that the defect held. A relaxation stops, often at its first step in the second functional, once it is predicted to gain under 4 meV more in the first or 8 meV in the second, and that gain is counted. One that runs out of steps may have up to 50 meV left. The size correction (after Kumagai and Oba) uses a static permittivity of 7.6 to 9.8 by axis.", "Only the nearest neighbours are listed, so longer bonds may be left out.", "A shallow level's depth isn't the hybrid's own, since the model takes its mass and permittivity from the study in r²SCAN.", "The remaining notes are on the crystal's structure and ground state.", "A real form can lie above another if it is made at high pressure or temperature. DFT can also misrank two forms, as r²SCAN puts rutile above anatase, and hcp Co above bcc.", "r²SCAN puts Cu's and Ag's filled d levels too high, so such a compound's gap is typically 0.8 to 1.5 eV too narrow, and can close."], "caution": "Some of these results are doubtful; see the notes after them.", "values": {"host_band_gap_eV": 2.39, "stable_charges": [1, 0], "transition_levels": [{"charges": "+1/0", "above_valence_band_eV": 2.32, "below_conduction_band_eV": 0.07, "kind": "shallow donor"}]}, "structure": {"cell": {"a": 5.395, "b": 6.97, "c": 5.417}, "sites": [["Ag", "4a", 0.053, 0.135, 0], ["Al", "4a", 0.0643, 0.6245, -0.0002], ["O", "4a", 0.0313, 0.5682, 0.3145], ["O", "4a", 0.1217, 0.1735, 0.4355]], "relaxed_in": "r²SCAN", "starting_structure": "a measured one from the Crystallography Open Database"}, "ground_state": {"method": "r²SCAN", "program": "our DFT code", "energy_above_hull_meV_per_atom": 83, "magnetic_order": "none"}, "notes_on_the_results": {"notes": ["VASP then ran HSE06 on two of the defect's structures and on the perfect cell, with the atoms held. Those are the states that were stable in r²SCAN or might become so, and the hybrid hasn't tested any other charge. The valence-band top is the perfect cell's highest level, moved by r²SCAN's step from its k-point to the true top, and the gap of 2.4 eV is HSE06's by our DFT code.", "As the Fermi level rises through the gap, the defect's charge goes from +1 to 0. (+1/0) is shallow: no deeper state of its electron was found, and a hydrogen-like model with a calculated band mass of 0.39 free-electron masses binds it by roughly 0.069 eV. No negative state was found to be stable in the gap.", "Counting from the valence-band top, the study from r²SCAN's energies, in the same gap, has (+1/0) shallow, about 0.069 eV from the conduction-band bottom by a hydrogen-like model.", "At a charge of +1, it has 5 O at 2.41 to 2.82 Å, where Ag had 4 O at 2.34 to 2.50 Å.", "In HSE06 some of the charge is in a band at a charge of 0, so that state is left out.", "At a charge of −1 the extra electrons spread widely from each of the search's usual starting structures that settled in PBEsol, whose conduction band lies too low. So four distorted starting structures were relaxed again at a k-point where that band lies 1.06 eV higher. None gave a settled structure with those electrons localised in the gap. A DX centre isn't ruled out.", "These further numbers aren't settled. A state at a charge of 0 isn't counted, since some of the charge is in a band. If it is counted, then by HSE06's own states, at +1 and 0, (+1/0) lies 0.24 eV inside the conduction band. The energy of so spread an electron depends on the cell. At its one k-point, the perfect crystal's lowest empty level lies 0.56 eV above the conduction-band bottom, and the electron gains up to 0.16 eV by exchange with itself.", "The remaining notes are on the crystal's structure and ground state.", "The crystal lies 83 meV per atom above another structure of this formula, a measured one (COD 1509232) in space group P6_3/mmc."]}, "run_times": {"this_property": ["Our DFT code, r²SCAN single point (16 atoms, 54 k-points): 9 s on 4 vCPUs (AMD EPYC).", "Our DFT code, HSE06 single point (16 atoms, 90 k-points): 58 s on 16 vCPUs (AMD EPYC).", "Our DFT code, r²SCAN single point with band energies (16 atoms, 108 k-points, bands at 4 k-points): 19 s on 4 vCPUs (AMD EPYC).", "Our DFT code, r²SCAN DFPT Γ-point phonons, permittivity and Born charges with their ground state (16 atoms, 96 k-points, further k-points of its own for the field's response): 84 s on 16 vCPUs (AMD EPYC).", "pydefect, finite-size charge corrections, 8 runs: 2 to 3 s each on 4 vCPUs (AMD EPYC), summing to 18 s.", "Its runs, timed or not, include those on the perfect crystal, and the semilocal search for the defect's structures."]}}